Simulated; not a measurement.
{"formula": "YMg4Al2", "space_group": "Cmmm", "property": "relaxed structure and formation energy", "method": {"name": "r²SCAN", "program": "dft", "known_error": "On alloys and other crystals with few anions or none in our tests, it missed measured formation enthalpies by 0.05 eV per atom and volumes by 1.5% on average. Its competing phases and elements may have used any of our builds. Put on one zero, their energies agreed within 0.13 meV per atom in nine of ten, but about one magnetic run in fifty ended in another state."}, "notes": ["A learned potential took the relaxation's first steps, and DFT finished it. No distortion of lower symmetry was looked for, except any that an order of spins or orbitals brings, so the crystal may be unstable against one.", "The hull is built from a list of measured and predicted phases of these elements, in the same method. Most of those were relaxed by a learned potential and then loosely by DFT, which in a few left the potential's cell as it was.", "In our tests the cohesive energies of 22 transition metals missed by 0.4 eV per atom on average, and a compound carries its elements' errors in proportion.", "The states at the Fermi level are averaged over about 0.1 eV.", "A label such as Mg1 counts that element's sites, in the structure's order.", "The formation energy is relative to hcp Y (ferromagnetic in r²SCAN, unlike the real metal; the moments lower that metal by about 40 meV per Y atom), hcp Mg and fcc Al.", "Our list of phases has no other structure of this formula, so none was compared."], "structure": {"cell": {"a": 4.343, "b": 16.729, "c": 4.331}, "sites": [["Y", "2a", 0, 0, 0], ["Mg", "4i", 0, 0.3198, 0], ["Mg", "4j", 0, 0.1794, 0.5], ["Al", "4j", 0, 0.4263, 0.5]], "relaxed_in": "r²SCAN", "before_relaxation": {"source": "a guess, made by putting other elements into a known structure and scaling its cell", "space_group": "Cmmm", "cell": {"a": 4.399, "b": 16.586, "c": 4.36}, "sites": [["Y", "2a", 0, 0, 0], ["Mg", "4i", 0, 0.3215, 0], ["Mg", "4j", 0, 0.1766, 0.5], ["Al", "4j", 0, 0.4259, 0.5]]}}, "values": {"formation_energy_eV_per_atom": -0.137, "energy_above_hull_meV_per_atom": 112, "cohesive_energy_eV_per_atom": 2.73, "band_gap_eV": 0.0, "states_at_fermi_level_per_eV_per_atom": 0.36, "unenhanced_sommerfeld_coefficient_mJ_per_K2_per_mol_of_atoms": 0.84, "density_g_per_cm3": 2.53, "volume_Å3_per_atom": 22.48, "magnetic_order": "none", "dimensions_of_bonding": 3, "is_polar": false, "nearest_neighbours_Å": {"Al–Al": 2.47, "Mg–Al": 2.8, "Y–Al": 3.31}, "neighbours": {"Y": "8 Al at 3.31 Å and 8 Mg (4 at 3.70 and 4 at 3.72 Å)", "Mg1": "2 Al at 2.80 Å, 8 Mg (4 at 3.07 and 4 at 3.19 Å) and 2 Y at 3.72 Å [cuboctahedron]", "Mg2": "2 Al at 2.80 Å, 8 Mg (4 at 3.07, 2 at 3.19 and 2 at 3.21 Å) and 2 Y at 3.70 Å", "Al": "1 Al at 2.47 Å, 4 Mg at 2.80 Å and 4 Y at 3.31 Å"}, "lowest_mixture_of_other_formulas": [{"formula": "Mg", "share_of_atoms": 0.571}, {"formula": "YAl2", "space_group": "Fd-3m", "share_of_atoms": 0.429, "formation_energy_eV_per_atom": -0.581, "structure_is_from": "the Materials Project"}], "energy_above_that_mixture_meV_per_atom": 112}, "notes_on_the_results": {"notes": ["No lower state came from starting with parallel or opposed spins."]}, "run_times": {"relaxation_and_ground_state": ["The learned potential PET-MAD, first guess at the structure, which DFT may not use (7 atoms): 12 s on 4 vCPUs (AMD EPYC).", "r²SCAN single point, 7 runs (7 atoms): from 8 s (224 k-points, light settings) to 13 s (512 k-points) on 4 vCPUs (AMD EPYC), summing to 71 s.", "r²SCAN single point, 4 runs (14 atoms, spin-polarised, light settings): from 7 s (108 k-points) to 9 s (144 k-points) on 16 vCPUs (AMD EPYC), summing to 32 s.", "r²SCAN relaxation, 2 runs (7 atoms): 9 s (280 k-points, 6 steps) and 11 s (512 k-points, 4 steps) on 16 vCPUs (AMD EPYC).", "r²SCAN single point with band energies (7 atoms, 270 k-points, bands at 262 k-points): 7 s on 16 vCPUs (AMD EPYC).", "Together these used 21 vCPU-minutes."]}}